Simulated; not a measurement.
{"formula": "RhP3", "space_group": "Im-3", "property": "orbital make-up of the electronic states", "method": {"name": "r²SCAN, with Löwdin's projections of the states", "program": "our DFT code", "known_error": "In our tests on 61 crystals, our DFT code and VASP agreed within 0.05 eV on a centre and 1 point on a share nine times in ten, but another choice of orbitals often changes a share by 10 to 60% of itself, and typically moves a centre by 0.1 eV, or by 0.3 for an early metal's d and 0.7 for a metal's p."}, "notes": ["Our DFT code projects the states on free atoms' orbitals, made orthogonal by Löwdin's method, and our own script averages over energy, so counts and shares are approximate.", "A shell's centre is the mean energy of the middle 80% of its filled states, over all its element's atoms, and its marks are the means around their 10% and 90% points. Its count includes its share of the bonds, so a formally empty shell has one too.", "Energies are from the Fermi level, and states are counted down to −12 eV, or −17 for P 3p. A shell may have gaps between its marks, so its centre is a mean and needn't be a level. Weight in a distant band can pull a mark far out, and the centre too.", "Densities of states are of both spins, and are converged to about 5%, except beside narrow peaks and in dips. Those at the Fermi level are averaged over about 0.1 eV, so beside a steep edge they take in its tail.", "The rest of the states lies in shells that aren't named, such as most elements' outer s, or in no orbital, as between the atoms. Most metals' empty p shells aren't projected on, so their neighbours' counts and shares take in part of that weight."], "caution": "The crystal's structure or ground state is in some doubt; see the notes after the results.", "values": {"filled_shells": {"Rh 4d": {"electrons_per_atom": 8.1, "centre_eV": -4.44, "lower_mark_eV": -7.1, "upper_mark_eV": -2.8}, "P 3p": {"electrons_per_atom": 3.4, "centre_eV": -5.17, "lower_mark_eV": -10.1, "upper_mark_eV": -2.2}}, "states_at_the_fermi_level_per_eV_per_atom": 0.052, "mean_states_per_eV_per_atom_in_ranges_from_the_fermi_level": {"−1.5 to 0 eV": 0.066, "−0.3 to 0 eV": 0.015, "0 to 0.3 eV": 0.21, "0 to 1.5 eV": 0.44}, "shares_at_the_fermi_level_percent": {"Rh 4d": 35, "P 3p": 32, "the rest": 32}, "states_at_the_fermi_level_per_eV_per_atom_of_its_element": {"Rh 4d": 0.073, "P 3p": 0.022}}, "structure": {"cell": {"a": 8.026}, "sites": [["Rh", "8c", 0.25, 0.25, 0.25], ["P", "24g", 0, 0.1396, 0.355]], "relaxed_in": "r²SCAN", "starting_structure": "a calculated one from the Materials Project"}, "ground_state": {"method": "r²SCAN", "program": "our DFT code", "energy_above_hull_meV_per_atom": 0, "magnetic_order": "none"}, "notes_on_the_results": {"notes": ["Within 1.5 eV of the Fermi level the density of states, per eV and atom and averaged over about 0.1 eV, is highest (0.70) at +0.70 eV. It stays above half of that from +0.33 to +0.97 eV. Within 1.5 eV of the Fermi level it is lowest (0.012) at −0.20 eV.", "The remaining notes are on the crystal's structure and ground state.", "The ground state's bands, in r²SCAN, touch or overlap only slightly, and that functional can close a real gap."]}, "run_times": {"this_property": ["Our DFT code, r²SCAN single point with density of states (16 atoms, 6×6×6 k-mesh, 12×12×12 k-mesh for the density of states): 9 s on 16 vCPUs (AMD EPYC)."]}}